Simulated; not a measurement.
{"formula": "Ti2Mn", "space_group": "I4/mmm", "property": "magnetocrystalline anisotropy and orbital moments", "method": {"name": "r²SCAN with spin–orbit coupling, in the projected form, by second variation, summed by tetrahedra", "program": "dft", "known_error": "On 20 ferromagnetic metals in our tests, given their measured structures and orders, it had the measured easy direction for 16 and the anisotropy constant within a factor of two for 10, but another order can reverse its sign. r²SCAN has no unique form for spins that can tilt. On 60 random magnets with small cells, in the DFT code but with smearing, older PAW data and coarser k-meshes, the spin–orbit part in its multicollinear form, which we trust less, differed from the projected form's by a median of 21%, and had the other sign for 6. In the projected form, second variation came within 10% of self-consistent runs for 56 of the 58 of those that had both."}, "notes": ["In the calculated order, spins are opposed in all of the Mn–Ti pairs at 2.56 Å and in none of the Ti–Ti pairs at 2.82 Å. The real crystal's pattern can be another.", "The anisotropy is for 0 K, and includes the dipolar energy. We haven't tested the orbital moments against measurements."], "caution": "Some of these results are doubtful; see the notes after them.", "values": {"anisotropy_constant_MJ_per_m3": -0.089, "anisotropy_energy_meV_per_magnetic_atom": -0.0082, "easy_plane_at_right_angles_to": "c", "direction_is_clear_of_the_k_point_error": false, "spin_magnetisation_T": 0.3, "orbital_moments_μB": {"spins along c": {"Ti": -0.01, "Mn": 0.008}, "spins along a": {"Ti": -0.012, "Mn": 0.01}}}, "structure": {"cell": {"a": 3.016, "c": 9.712}, "sites": [["Ti", "4e", 0, 0, 0.3549], ["Mn", "2a", 0, 0, 0]], "relaxed_in": "r²SCAN", "starting_structure": "a calculated one, made by putting other elements into a structure from the Materials Project or the Crystallography Open Database and relaxing it with the learned potential PET-OMat"}, "ground_state": {"method": "r²SCAN", "program": "dft", "energy_above_hull_meV_per_atom": 25, "magnetic_order": "ferrimagnetic"}, "notes_on_the_results": {"notes": ["Spin–orbit coupling is added to the collinear state by second variation. In r²SCAN the spin moments within atomic spheres are Ti 0.59, Mn −0.63 μB. The magnetic atoms are taken to be those of Ti and Mn.", "The spins come out lying in the plane at right angles to c. Along c they cost 0.0082 meV per magnetic atom more, so K = −0.089 MJ/m³, to within about 0.046 from the k-points and how they are summed. K is too near its error, so which direction is easier isn't settled.", "In meV per magnetic atom, the energy along a less that along c is made of +0.0027 from spin–orbit coupling in second variation with smearing, −0.0085 from removing the smearing and −0.0025 from the dipolar fields between the atoms (without a sample's shape). Half the change in each element's spin–orbit energy is Ti −0.0016, Mn +0.0043. That splits what two elements cause together equally between them, and would add up to the first part if second order were exact. The shares leave out what removing the smearing adds, so they are at best a rough guide to which element causes the anisotropy.", "Orbital moments are means over a site's atoms, projected on orthogonalised (Löwdin) atomic orbitals, in second variation, and positive where parallel to the atom's spin.", "The anisotropy field 2|K|/M would be 0.75 T, but no field, magnetic hardness or energy product is given as a value, since K's sign isn't settled.", "The dipolar part is summed over the spin density of the run without spin–orbit coupling. It leaves out each atom's field on itself, taking an atom to be all the points that lie nearest to it. With touching spheres as the atoms, it would be −0.0023 meV per magnetic atom, in place of −0.0025.", "In its projected form, r²SCAN sees the spin density only along the direction that is being tested, so a tilt of the spins away from that direction has no exchange field.", "The finest k-mesh has 6,912 points. The directions' energies are summed on it by tetrahedra, which have no smearing but converge more slowly with the k-mesh. The density, the spin and orbital moments and the elements' shares have a Gaussian smearing of 0.1 eV. The PAW data and the cutoff, of 528 eV, are the defaults of the DFT code.", "The remaining notes are on the crystal's structure and ground state.", "Another structure of this formula, one from OQMD in space group Cmcm, lies 5 meV per atom below the crystal.", "DFT often gives a metal weak moments that the real one lacks, so this one's may not be real.", "Against the structure on which the magnetic orders were first compared, the lowest one's relaxation strains the crystal by up to 1.5%."]}, "run_times": {"this_property": ["r²SCAN single point (3 atoms, 864 k-points, spin-polarised): 12 s on 4 vCPUs (Intel Xeon).", "NumPy and SciPy, dipolar sum over the spin density: 1 s on 4 vCPUs (Intel Xeon).", "r²SCAN single point with force-theorem magnetic anisotropy, continued from the converged state (3 atoms, 864 k-points, 6,912-point k-mesh for the non-self-consistent bands, spin-polarised): 72 s on 4 vCPUs (Intel Xeon).", "Together these used 5.7 vCPU-minutes."]}}